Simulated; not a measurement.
{"material": "amorphous Sm₀.₉Si₀.₁O₁.₅₅ on 4H-SiC", "family": "amorphous insulators on GaN and silicon carbide", "design": {"channel": "4H-SiC", "host": "Sm", "guest": "Si", "share": 0.1, "nitrogen": 0}, "what": "one periodic stack of amorphous Sm₀.₉Si₀.₁O₁.₅₅ and 4H-SiC(0001), with two interfaces", "formula": "Sm32C120H24O68Si124", "method": "Quenched from the melt with the learned potential PET-MAD, and partly relaxed in r²SCAN (our DFT code) with the channel's inner planes held. The barriers use this stack's line-up, HSE06 edges for the channel, and dielectric-dependent PBE0 edges for the vibrating glass. The channel is two mirrored halves, whose backs are capped with hydrogen and face each other across a gap.", "check_against_measurements": {"summary": "Barriers for holes were compared with 18 photoemission values from three groups, mostly of simple oxides on GaN. A change of insulator within one group's values was 0.63 eV off, against 1.03 eV for predicting no change, but among the metal oxides alone it was hardly better than predicting no change. Barriers for electrons failed the same check (1.6 eV off, no better than no change), and oxynitrides, the interface's own dipole and the other properties are unchecked.", "properties": {"barrier for holes": {"bar": "missed, with an error in a change of 0.63 eV, where 0.5 was allowed and predicting no change gives 1.03", "least_change_taken_as_resolved": "0.65 eV"}}, "failed": {"barrier for electrons": "an error in a change of 1.63 eV, against a bar of 0.50 and 1.60 for predicting no change"}}, "caveats": ["The learned potential treated Sm as Y. DFT has Sm with its 4f shell in the core, so the edges leave out any 4f levels.", "The hybrid's gaps of these glasses can miss those of real films by about 2 eV either way. Silica's is 9.9 eV against a measured 8.9 (Afanas'ev and Stesmans, 2000), and MgO's barriers on GaN are 2.3 eV for holes and 0.1 for electrons, against a measured 1.2 and 2.8 (Supardan and colleagues, 2019)."], "caution": "Some of these results are doubtful; see the notes after them.", "quench_ps": 13.8, "barriers_ev": {"electrons": 0.822, "holes": 1.537}, "r2scan_gap_at_one_k_point_ev": 1.793, "largest_force_left_ev_angstrom": 0.227, "structure_from_learned_potential": {"lattice_angstrom": [[9.228, 5.328, 0.0], [-9.228, 5.328, 0.0], [0.0, 0.0, 45.03]], "sites_fractional": [["Si", 0.002, 0.5077, 0.6097], ["Si", 0.17, 0.8308, 0.6094], ["Si", 0.0066, 0.0034, 0.6089], ["Si", 0.1714, 0.3338, 0.6087], ["Si", 0.3374, 0.6686, 0.6074], ["Si", 0.337, 0.1681, 0.611], ["Si", 0.4969, 0.5008, 0.6089], ["Si", 0.6696, 0.8346, 0.607], ["Si", 0.5038, 0.9992, 0.6058], ["Si", 0.6707, 0.3345, 0.6095], ["Si", 0.8273, 0.6616, 0.6087], ["Si", 0.835, 0.1663, 0.6062], ["C", 0.1683, 0.6671, 0.5943], ["C", 0.335, 1.0, 0.5958], ["C", 0.1715, 0.1675, 0.5948], ["C", 0.3331, 0.5001, 0.5936], ["C", 0.5044, 0.8345, 0.5931], ["C", 0.5024, 0.3342, 0.5959], ["C", 0.665, 0.667, 0.5944], ["C", 0.8378, 0.0006, 0.594], ["C", 0.6687, 0.1681, 0.5937], ["C", 0.8346, 0.5001, 0.5945], ["C", 0.0009, 0.8316, 0.5962], ["C", 0.002, 0.337, 0.5964], ["Si", 0.1662, 0.6664, 0.5526], ["Si", 0.333, 0.0, 0.553], ["Si", 0.1681, 0.167, 0.5529], ["Si", 0.3332, 0.4996, 0.5524], ["Si", 0.5008, 0.8332, 0.5518], ["Si", 0.5001, 0.3333, 0.5534], ["Si", 0.666, 0.6666, 0.5525], ["Si", 0.8342, 0.9998, 0.5522], ["Si", 0.6669, 0.1673, 0.552], ["Si", 0.8336, 0.5, 0.5528], ["Si", 0.0002, 0.8328, 0.5533], ["Si", 0.0006, 0.3347, 0.5531], ["C", 0.1667, 0.5, 0.5388], ["C", 0.3333, 0.8333, 0.5388], ["C", 0.1667, 1.0, 0.5388], ["C", 0.3333, 0.3333, 0.5388], ["C", 0.5, 0.6667, 0.5388], ["C", 0.5, 0.1667, 0.5388], ["C", 0.6667, 0.5, 0.5388], ["C", 0.8333, 0.8333, 0.5388], ["C", 0.6667, 1.0, 0.5388], ["C", 0.8333, 0.3333, 0.5388], ["C", 0.0, 0.6667, 0.5388], ["C", 0.0, 0.1667, 0.5388], ["Si", 0.1667, 0.5, 0.4967], ["Si", 0.3333, 0.8333, 0.4967], ["Si", 0.1667, 1.0, 0.4967], ["Si", 0.3333, 0.3333, 0.4967], ["Si", 0.5, 0.6667, 0.4967], ["Si", 0.5, 0.1667, 0.4967], ["Si", 0.6667, 0.5, 0.4967], ["Si", 0.8333, 0.8333, 0.4967], ["Si", 0.6667, 1.0, 0.4967], ["Si", 0.8333, 0.3333, 0.4967], ["Si", 0.0, 0.6667, 0.4967], ["Si", 0.0, 0.1667, 0.4967], ["C", 0.1667, 0.6667, 0.4827], ["C", 0.3333, 0.0, 0.4827], ["C", 0.1667, 0.1667, 0.4827], ["C", 0.3333, 0.5, 0.4827], ["C", 0.5, 0.8333, 0.4827], ["C", 0.5, 0.3333, 0.4827], ["C", 0.6667, 0.6667, 0.4827], ["C", 0.8333, 0.0, 0.4827], ["C", 0.6667, 0.1667, 0.4827], ["C", 0.8333, 0.5, 0.4827], ["C", 0.0, 0.8333, 0.4827], ["C", 0.0, 0.3333, 0.4827], ["Si", 0.1667, 0.6667, 0.4408], ["Si", 0.3333, 0.0, 0.4408], ["Si", 0.1667, 0.1667, 0.4408], ["Si", 0.3333, 0.5, 0.4408], ["Si", 0.5, 0.8333, 0.4408], ["Si", 0.5, 0.3333, 0.4408], ["Si", 0.6667, 0.6667, 0.4408], ["Si", 0.8333, 0.0, 0.4408], ["Si", 0.6667, 0.1667, 0.4408], ["Si", 0.8333, 0.5, 0.4408], ["Si", 0.0, 0.8333, 0.4408], ["Si", 0.0, 0.3333, 0.4408], ["C", 1.0, 0.5, 0.427], ["C", 0.1667, 0.8333, 0.427], ["C", 0.0, 0.0, 0.427], ["C", 0.1667, 0.3333, 0.427], ["C", 0.3333, 0.6667, 0.427], ["C", 0.3333, 0.1667, 0.427], ["C", 0.5, 0.5, 0.427], ["C", 0.6667, 0.8333, 0.427], ["C", 0.5, 1.0, 0.427], ["C", 0.6667, 0.3333, 0.427], ["C", 0.8333, 0.6667, 0.427], ["C", 0.8333, 0.1667, 0.427], ["Si", 1.0, 0.5, 0.3849], ["Si", 0.1667, 0.8333, 0.3849], ["Si", 0.0, 0.0, 0.3849], ["Si", 0.1667, 0.3333, 0.3849], ["Si", 0.3333, 0.6667, 0.3849], ["Si", 0.3333, 0.1667, 0.3849], ["Si", 0.5, 0.5, 0.3849], ["Si", 0.6667, 0.8333, 0.3849], ["Si", 0.5, 1.0, 0.3849], ["Si", 0.6667, 0.3333, 0.3849], ["Si", 0.8333, 0.6667, 0.3849], ["Si", 0.8333, 0.1667, 0.3849], ["C", 0.1667, 0.6667, 0.3709], ["C", 0.3333, 0.0, 0.3709], ["C", 0.1667, 0.1667, 0.3709], ["C", 0.3333, 0.5, 0.3709], ["C", 0.5, 0.8333, 0.3709], ["C", 0.5, 0.3333, 0.3709], ["C", 0.6667, 0.6667, 0.3709], ["C", 0.8333, 0.0, 0.3709], ["C", 0.6667, 0.1667, 0.3709], ["C", 0.8333, 0.5, 0.3709], ["C", 0.0, 0.8333, 0.3709], ["C", 0.0, 0.3333, 0.3709], ["H", 0.1667, 0.6667, 0.3471], ["H", 0.3333, 0.0, 0.3471], ["H", 0.1667, 0.1667, 0.3471], ["H", 0.3333, 0.5, 0.3471], ["H", 0.5, 0.8333, 0.3471], ["H", 0.5, 0.3333, 0.3471], ["H", 0.6667, 0.6667, 0.3471], ["H", 0.8333, 0.0, 0.3471], ["H", 0.6667, 0.1667, 0.3471], ["H", 0.8333, 0.5, 0.3471], ["H", 0.0, 0.8333, 0.3471], ["H", 0.0, 0.3333, 0.3471], ["Si", 0.9975, 0.5018, 1.0], ["Si", 0.1613, 0.8329, 0.0037], ["Si", 0.999, 0.0049, 0.9978], ["Si", 0.1676, 0.3377, 0.9981], ["Si", 0.328, 0.6724, 0.9995], ["Si", 0.3293, 0.1655, 0.0001], ["Si", 0.4949, 0.5021, 0.9965], ["Si", 0.6613, 0.8358, 0.9979], ["Si", 0.4978, 0.0042, 0.0011], ["Si", 0.6643, 0.338, 0.9988], ["Si", 0.829, 0.6665, 0.9991], ["Si", 0.833, 0.1719, 0.999], ["C", 0.1626, 0.667, 0.0152], ["C", 0.3305, 0.0009, 0.0152], ["C", 0.1646, 0.169, 0.0133], ["C", 0.3322, 0.5051, 0.0128], ["C", 0.4979, 0.8366, 0.0138], ["C", 0.4964, 0.3358, 0.0129], ["C", 0.6622, 0.6683, 0.0124], ["C", 0.8304, 0.002, 0.0126], ["C", 0.6659, 0.1712, 0.0137], ["C", 0.8304, 0.5018, 0.0141], ["C", 0.9946, 0.8359, 0.0137], ["C", 0.9999, 0.3354, 0.0136], ["Si", 0.166, 0.6664, 0.0565], ["Si", 0.3328, 1.0, 0.0566], ["Si", 0.1661, 0.1672, 0.0553], ["Si", 0.3335, 0.5008, 0.055], ["Si", 0.5002, 0.8337, 0.0556], ["Si", 0.4995, 0.3344, 0.0551], ["Si", 0.6653, 0.6666, 0.0548], ["Si", 0.8328, 0.0002, 0.055], ["Si", 0.6671, 0.1679, 0.0556], ["Si", 0.8325, 0.5001, 0.0556], ["Si", 0.999, 0.8338, 0.0558], ["Si", 0.0001, 0.3334, 0.0554], ["C", 0.1667, 0.5, 0.0698], ["C", 0.3333, 0.8333, 0.0698], ["C", 0.1667, 1.0, 0.0698], ["C", 0.3333, 0.3333, 0.0698], ["C", 0.5, 0.6667, 0.0698], ["C", 0.5, 0.1667, 0.0698], ["C", 0.6667, 0.5, 0.0698], ["C", 0.8333, 0.8333, 0.0698], ["C", 0.6667, 1.0, 0.0698], ["C", 0.8333, 0.3333, 0.0698], ["C", 0.0, 0.6667, 0.0698], ["C", 0.0, 0.1667, 0.0698], ["Si", 0.1667, 0.5, 0.1118], ["Si", 0.3333, 0.8333, 0.1118], ["Si", 0.1667, 1.0, 0.1118], ["Si", 0.3333, 0.3333, 0.1118], ["Si", 0.5, 0.6667, 0.1118], ["Si", 0.5, 0.1667, 0.1118], ["Si", 0.6667, 0.5, 0.1118], ["Si", 0.8333, 0.8333, 0.1118], ["Si", 0.6667, 1.0, 0.1118], ["Si", 0.8333, 0.3333, 0.1118], ["Si", 0.0, 0.6667, 0.1118], ["Si", 0.0, 0.1667, 0.1118], ["C", 0.1667, 0.6667, 0.1258], ["C", 0.3333, 0.0, 0.1258], ["C", 0.1667, 0.1667, 0.1258], ["C", 0.3333, 0.5, 0.1258], ["C", 0.5, 0.8333, 0.1258], ["C", 0.5, 0.3333, 0.1258], ["C", 0.6667, 0.6667, 0.1258], ["C", 0.8333, 0.0, 0.1258], ["C", 0.6667, 0.1667, 0.1258], ["C", 0.8333, 0.5, 0.1258], ["C", 0.0, 0.8333, 0.1258], ["C", 0.0, 0.3333, 0.1258], ["Si", 0.1667, 0.6667, 0.1678], ["Si", 0.3333, 0.0, 0.1678], ["Si", 0.1667, 0.1667, 0.1678], ["Si", 0.3333, 0.5, 0.1678], ["Si", 0.5, 0.8333, 0.1678], ["Si", 0.5, 0.3333, 0.1678], ["Si", 0.6667, 0.6667, 0.1678], ["Si", 0.8333, 0.0, 0.1678], ["Si", 0.6667, 0.1667, 0.1678], ["Si", 0.8333, 0.5, 0.1678], ["Si", 0.0, 0.8333, 0.1678], ["Si", 0.0, 0.3333, 0.1678], ["C", 1.0, 0.5, 0.1816], ["C", 0.1667, 0.8333, 0.1816], ["C", 0.0, 0.0, 0.1816], ["C", 0.1667, 0.3333, 0.1816], ["C", 0.3333, 0.6667, 0.1816], ["C", 0.3333, 0.1667, 0.1816], ["C", 0.5, 0.5, 0.1816], ["C", 0.6667, 0.8333, 0.1816], ["C", 0.5, 1.0, 0.1816], ["C", 0.6667, 0.3333, 0.1816], ["C", 0.8333, 0.6667, 0.1816], ["C", 0.8333, 0.1667, 0.1816], ["Si", 1.0, 0.5, 0.2237], ["Si", 0.1667, 0.8333, 0.2237], ["Si", 0.0, 0.0, 0.2237], ["Si", 0.1667, 0.3333, 0.2237], ["Si", 0.3333, 0.6667, 0.2237], ["Si", 0.3333, 0.1667, 0.2237], ["Si", 0.5, 0.5, 0.2237], ["Si", 0.6667, 0.8333, 0.2237], ["Si", 0.5, 1.0, 0.2237], ["Si", 0.6667, 0.3333, 0.2237], ["Si", 0.8333, 0.6667, 0.2237], ["Si", 0.8333, 0.1667, 0.2237], ["C", 0.1667, 0.6667, 0.2377], ["C", 0.3333, 0.0, 0.2377], ["C", 0.1667, 0.1667, 0.2377], ["C", 0.3333, 0.5, 0.2377], ["C", 0.5, 0.8333, 0.2377], ["C", 0.5, 0.3333, 0.2377], ["C", 0.6667, 0.6667, 0.2377], ["C", 0.8333, 0.0, 0.2377], ["C", 0.6667, 0.1667, 0.2377], ["C", 0.8333, 0.5, 0.2377], ["C", 0.0, 0.8333, 0.2377], ["C", 0.0, 0.3333, 0.2377], ["H", 0.1667, 0.6667, 0.2614], ["H", 0.3333, 0.0, 0.2614], ["H", 0.1667, 0.1667, 0.2614], ["H", 0.3333, 0.5, 0.2614], ["H", 0.5, 0.8333, 0.2614], ["H", 0.5, 0.3333, 0.2614], ["H", 0.6667, 0.6667, 0.2614], ["H", 0.8333, 0.0, 0.2614], ["H", 0.6667, 0.1667, 0.2614], ["H", 0.8333, 0.5, 0.2614], ["H", 0.0, 0.8333, 0.2614], ["H", 0.0, 0.3333, 0.2614], ["O", 0.3493, 0.9004, 0.7306], ["O", 0.8319, 0.1783, 0.9626], ["Sm", 0.0157, 0.2574, 0.9279], ["Sm", 0.5602, 0.6278, 0.7408], ["Si", 0.2627, 0.9945, 0.7395], ["O", 0.0011, 0.9725, 0.8507], ["O", 0.4238, 0.465, 0.705], ["Sm", 0.1394, 0.7111, 0.8036], ["O", 0.6795, 0.8597, 0.6451], ["O", 0.6649, 0.3471, 0.9626], ["O", 0.1953, 0.9437, 0.811], ["O", 0.0953, 0.2559, 0.8799], ["O", 0.4271, 0.3734, 0.8884], ["O", 0.1808, 0.6367, 0.6921], ["O", 0.3912, 0.1315, 0.7578], ["O", 0.3391, 0.1595, 0.6474], ["Sm", 0.1285, 0.1682, 0.6832], ["O", 0.1723, 0.3382, 0.9624], ["O", 0.9961, 0.5553, 0.7681], ["O", 0.107, 0.8879, 0.7542], ["Sm", 0.2801, 0.9323, 0.9405], ["O", 0.9871, 0.4277, 0.906], ["O", 0.6414, 0.7055, 0.9053], ["Sm", 0.8143, 0.0256, 0.7428], ["O", 0.3587, 0.6269, 0.8779], ["O", 0.134, 0.4859, 0.8166], ["O", 0.2901, 0.0765, 0.9077], ["Sm", 0.4704, 0.3032, 0.9308], ["O", 0.5026, 0.592, 0.7899], ["O", 0.7107, 0.7437, 0.8325], ["Sm", 0.2726, 0.4225, 0.7948], ["Sm", 0.5479, 0.5869, 0.8675], ["O", 0.5798, 0.2536, 0.7], ["Sm", 0.8259, 0.3054, 0.6823], ["Sm", 0.9419, 0.7383, 0.8604], ["Sm", 0.3983, 0.1342, 0.8075], ["Sm", 0.9056, 0.2996, 0.7961], ["O", 0.8455, 0.0532, 0.7979], ["O", 0.3274, 0.1453, 0.9643], ["O", 0.677, 0.5093, 0.7557], ["O", 0.0884, 0.3129, 0.7659], ["O", 0.3819, 0.8282, 0.7875], ["O", 0.8141, 0.1453, 0.6431], ["O", 0.3495, 0.6813, 0.6425], ["Sm", 0.4504, 0.6756, 0.9301], ["O", 0.864, 0.466, 0.7133], ["O", 0.1422, 0.7103, 0.8542], ["Sm", 0.2434, 0.1725, 0.8691], ["O", 0.4858, 0.5041, 0.6447], ["O", 0.9404, 0.7246, 0.9078], ["O", 0.8222, 0.0466, 0.9076], ["Sm", 0.6221, 0.8436, 0.8044], ["O", 0.6506, 0.8341, 0.9611], ["Si", 0.0899, 0.6801, 0.6703], ["Sm", 0.9858, 0.9281, 0.7993], ["O", 0.0009, 0.5086, 0.9646], ["O", 0.9284, 0.7046, 0.8087], ["O", 0.1785, 0.331, 0.6445], ["Sm", 0.8604, 0.5047, 0.9316], ["O", 0.006, 0.7414, 0.6902], ["Sm", 0.6063, 0.4629, 0.6787], ["O", 0.7998, 0.2226, 0.7499], ["O", 0.0029, 0.5317, 0.647], ["O", 0.7228, 0.5142, 0.8541], ["Sm", 0.9028, 0.6708, 0.7384], ["O", 0.8635, 0.2722, 0.8449], ["O", 0.8004, 0.8151, 0.7639], ["O", 0.0114, 0.0113, 0.6451], ["O", 0.655, 0.2706, 0.9075], ["O", 0.8311, 0.668, 0.9631], ["Sm", 0.417, 0.0588, 0.6805], ["O", 0.5258, 0.9958, 0.6429], ["O", 0.7999, 0.6454, 0.6441], ["O", 0.4399, 0.8893, 0.9125], ["Sm", 0.6977, 0.5551, 0.8046], ["O", 0.4893, 0.0118, 0.9651], ["Sm", 0.6715, 0.2887, 0.8587], ["Sm", 0.3945, 0.8714, 0.866], ["O", 0.9359, 0.0109, 0.7055], ["O", 0.4491, 0.1033, 0.8524], ["Sm", 0.1184, 0.4787, 0.8667], ["Sm", 0.075, 0.4673, 0.7339], ["Sm", 0.2949, 0.5188, 0.675], ["O", 0.3202, 0.6904, 0.964], ["O", 0.6716, 0.0402, 0.6914], ["Sm", 0.8557, 0.0657, 0.8594], ["O", 0.7198, 0.6652, 0.7054], ["O", 0.4862, 0.4988, 0.9599], ["O", 0.9964, 0.0027, 0.9618], ["O", 0.0542, 0.3283, 0.6952], ["Si", 0.4008, 0.8051, 0.7522], ["Sm", 0.8359, 0.8356, 0.932], ["Sm", 0.6526, 0.0808, 0.93], ["O", 0.5743, 0.8594, 0.7482], ["Si", 0.6715, 0.0005, 0.6576], ["O", 0.3202, 0.632, 0.7442], ["Sm", 0.8654, 0.8265, 0.6752], ["Sm", 0.642, 0.294, 0.7482], ["O", 0.3141, 0.2762, 0.8214], ["O", 0.6524, 0.3073, 0.8013], ["O", 0.6057, 0.9382, 0.8462], ["O", 0.179, 0.8183, 0.6462], ["O", 0.2456, 0.0579, 0.7075], ["O", 0.683, 0.3328, 0.6455]]}, "structure_after_r2scan": {"lattice_angstrom": [[9.228, 5.328, 0.0], [-9.228, 5.328, 0.0], [0.0, 0.0, 45.03]], "sites_fractional": [["Si", 0.0025, 0.5062, 0.6093], ["Si", 0.1695, 0.8299, 0.6093], ["Si", 0.0067, 0.0033, 0.6085], ["Si", 0.171, 0.3331, 0.6081], ["Si", 0.3382, 0.6698, 0.6072], ["Si", 0.3373, 0.1676, 0.6112], ["Si", 0.4972, 0.5005, 0.6088], ["Si", 0.6692, 0.8322, 0.6055], ["Si", 0.5047, 0.9982, 0.6047], ["Si", 0.6718, 0.3329, 0.6089], ["Si", 0.8274, 0.6589, 0.6084], ["Si", 0.8348, 0.1641, 0.6056], ["C", 0.1685, 0.6667, 0.5942], ["C", 0.3352, 0.9992, 0.5959], ["C", 0.1721, 0.1671, 0.5945], ["C", 0.3335, 0.5004, 0.5936], ["C", 0.5043, 0.8334, 0.5923], ["C", 0.5029, 0.3337, 0.596], ["C", 0.6655, 0.6652, 0.594], ["C", 0.838, 0.9992, 0.5933], ["C", 0.6693, 0.167, 0.5931], ["C", 0.8357, 0.4989, 0.5942], ["C", 0.0008, 0.8307, 0.5962], ["C", 0.0016, 0.3356, 0.5961], ["Si", 0.1662, 0.6663, 0.5526], ["Si", 0.333, 1.0, 0.553], ["Si", 0.1684, 0.1669, 0.5529], ["Si", 0.3333, 0.4998, 0.5525], ["Si", 0.5006, 0.8328, 0.5514], ["Si", 0.5, 0.3332, 0.5535], ["Si", 0.666, 0.6661, 0.5524], ["Si", 0.8344, 0.9996, 0.5519], ["Si", 0.6671, 0.1673, 0.5518], ["Si", 0.8338, 0.4998, 0.5526], ["Si", 0.0001, 0.8325, 0.5534], ["Si", 0.0004, 0.3345, 0.553], ["C", 0.1667, 0.5, 0.5388], ["C", 0.3333, 0.8333, 0.5388], ["C", 0.1667, 1.0, 0.5388], ["C", 0.3333, 0.3333, 0.5388], ["C", 0.5, 0.6667, 0.5388], ["C", 0.5, 0.1667, 0.5388], ["C", 0.6667, 0.5, 0.5388], ["C", 0.8333, 0.8333, 0.5388], ["C", 0.6667, 1.0, 0.5388], ["C", 0.8333, 0.3333, 0.5388], ["C", 0.0, 0.6667, 0.5388], ["C", 0.0, 0.1667, 0.5388], ["Si", 0.1667, 0.5, 0.4967], ["Si", 0.3333, 0.8333, 0.4967], ["Si", 0.1667, 1.0, 0.4967], ["Si", 0.3333, 0.3333, 0.4967], ["Si", 0.5, 0.6667, 0.4967], ["Si", 0.5, 0.1667, 0.4967], ["Si", 0.6667, 0.5, 0.4967], ["Si", 0.8333, 0.8333, 0.4967], ["Si", 0.6667, 1.0, 0.4967], ["Si", 0.8333, 0.3333, 0.4967], ["Si", 0.0, 0.6667, 0.4967], ["Si", 0.0, 0.1667, 0.4967], ["C", 0.1667, 0.6667, 0.4827], ["C", 0.3333, 0.0, 0.4827], ["C", 0.1667, 0.1667, 0.4827], ["C", 0.3333, 0.5, 0.4827], ["C", 0.5, 0.8333, 0.4827], ["C", 0.5, 0.3333, 0.4827], ["C", 0.6667, 0.6667, 0.4827], ["C", 0.8333, 0.0, 0.4827], ["C", 0.6667, 0.1667, 0.4827], ["C", 0.8333, 0.5, 0.4827], ["C", 0.0, 0.8333, 0.4827], ["C", 0.0, 0.3333, 0.4827], ["Si", 0.1667, 0.6667, 0.4408], ["Si", 0.3333, 0.0, 0.4408], ["Si", 0.1667, 0.1667, 0.4408], ["Si", 0.3333, 0.5, 0.4408], ["Si", 0.5, 0.8333, 0.4408], ["Si", 0.5, 0.3333, 0.4408], ["Si", 0.6667, 0.6667, 0.4408], ["Si", 0.8333, 0.0, 0.4408], ["Si", 0.6667, 0.1667, 0.4408], ["Si", 0.8333, 0.5, 0.4408], ["Si", 0.0, 0.8333, 0.4408], ["Si", 0.0, 0.3333, 0.4408], ["C", 1.0, 0.5, 0.427], ["C", 0.1667, 0.8333, 0.427], ["C", 0.0, 0.0, 0.427], ["C", 0.1667, 0.3333, 0.427], ["C", 0.3333, 0.6667, 0.427], ["C", 0.3333, 0.1667, 0.427], ["C", 0.5, 0.5, 0.427], ["C", 0.6667, 0.8333, 0.427], ["C", 0.5, 1.0, 0.427], ["C", 0.6667, 0.3333, 0.427], ["C", 0.8333, 0.6667, 0.427], ["C", 0.8333, 0.1667, 0.427], ["Si", 1.0, 0.5, 0.3849], ["Si", 0.1667, 0.8333, 0.3849], ["Si", 0.0, 0.0, 0.3849], ["Si", 0.1667, 0.3333, 0.3849], ["Si", 0.3333, 0.6667, 0.3849], ["Si", 0.3333, 0.1667, 0.3849], ["Si", 0.5, 0.5, 0.3849], ["Si", 0.6667, 0.8333, 0.3849], ["Si", 0.5, 1.0, 0.3849], ["Si", 0.6667, 0.3333, 0.3849], ["Si", 0.8333, 0.6667, 0.3849], ["Si", 0.8333, 0.1667, 0.3849], ["C", 0.1667, 0.6667, 0.3709], ["C", 0.3333, 0.0, 0.3709], ["C", 0.1667, 0.1667, 0.3709], ["C", 0.3333, 0.5, 0.3709], ["C", 0.5, 0.8333, 0.3709], ["C", 0.5, 0.3333, 0.3709], ["C", 0.6667, 0.6667, 0.3709], ["C", 0.8333, 0.0, 0.3709], ["C", 0.6667, 0.1667, 0.3709], ["C", 0.8333, 0.5, 0.3709], ["C", 0.0, 0.8333, 0.3709], ["C", 0.0, 0.3333, 0.3709], ["H", 0.1667, 0.6667, 0.3471], ["H", 0.3333, 0.0, 0.3471], ["H", 0.1667, 0.1667, 0.3471], ["H", 0.3333, 0.5, 0.3471], ["H", 0.5, 0.8333, 0.3471], ["H", 0.5, 0.3333, 0.3471], ["H", 0.6667, 0.6667, 0.3471], ["H", 0.8333, 0.0, 0.3471], ["H", 0.6667, 0.1667, 0.3471], ["H", 0.8333, 0.5, 0.3471], ["H", 0.0, 0.8333, 0.3471], ["H", 0.0, 0.3333, 0.3471], ["Si", 0.9991, 0.5022, 0.0012], ["Si", 0.1615, 0.8314, 0.0108], ["Si", 0.9985, 0.0058, 0.9985], ["Si", 0.1704, 0.3399, 0.9988], ["Si", 0.3305, 0.6731, 0.0008], ["Si", 0.3254, 0.161, 0.999], ["Si", 0.4964, 0.498, 0.9985], ["Si", 0.6619, 0.8328, 0.9986], ["Si", 0.4987, 0.0017, 0.0014], ["Si", 0.6661, 0.3355, 0.0004], ["Si", 0.8278, 0.6611, 0.0004], ["Si", 0.833, 0.1696, 0.9997], ["C", 0.164, 0.6666, 0.0165], ["C", 0.3301, 0.9992, 0.0152], ["C", 0.1649, 0.1687, 0.0134], ["C", 0.3341, 0.5055, 0.0136], ["C", 0.4995, 0.8359, 0.0145], ["C", 0.4947, 0.3299, 0.0131], ["C", 0.6632, 0.666, 0.0133], ["C", 0.8304, 1.0, 0.0131], ["C", 0.6658, 0.1683, 0.0142], ["C", 0.8318, 0.4996, 0.0152], ["C", 0.9955, 0.835, 0.0136], ["C", 0.0007, 0.335, 0.0137], ["Si", 0.1663, 0.6656, 0.0577], ["Si", 0.3337, 0.0007, 0.0573], ["Si", 0.1663, 0.1678, 0.0552], ["Si", 0.3341, 0.5011, 0.0553], ["Si", 0.501, 0.8336, 0.0559], ["Si", 0.4985, 0.3329, 0.0552], ["Si", 0.6651, 0.6659, 0.0552], ["Si", 0.8328, 0.0002, 0.0551], ["Si", 0.6673, 0.167, 0.0558], ["Si", 0.8323, 0.4991, 0.0562], ["Si", 0.9982, 0.8337, 0.0567], ["Si", 0.9999, 0.333, 0.0554], ["C", 0.1667, 0.5, 0.0698], ["C", 0.3333, 0.8333, 0.0698], ["C", 0.1667, 1.0, 0.0698], ["C", 0.3333, 0.3333, 0.0698], ["C", 0.5, 0.6667, 0.0698], ["C", 0.5, 0.1667, 0.0698], ["C", 0.6667, 0.5, 0.0698], ["C", 0.8333, 0.8333, 0.0698], ["C", 0.6667, 1.0, 0.0698], ["C", 0.8333, 0.3333, 0.0698], ["C", 0.0, 0.6667, 0.0698], ["C", 0.0, 0.1667, 0.0698], ["Si", 0.1667, 0.5, 0.1118], ["Si", 0.3333, 0.8333, 0.1118], ["Si", 0.1667, 1.0, 0.1118], ["Si", 0.3333, 0.3333, 0.1118], ["Si", 0.5, 0.6667, 0.1118], ["Si", 0.5, 0.1667, 0.1118], ["Si", 0.6667, 0.5, 0.1118], ["Si", 0.8333, 0.8333, 0.1118], ["Si", 0.6667, 1.0, 0.1118], ["Si", 0.8333, 0.3333, 0.1118], ["Si", 0.0, 0.6667, 0.1118], ["Si", 0.0, 0.1667, 0.1118], ["C", 0.1667, 0.6667, 0.1258], ["C", 0.3333, 0.0, 0.1258], ["C", 0.1667, 0.1667, 0.1258], ["C", 0.3333, 0.5, 0.1258], ["C", 0.5, 0.8333, 0.1258], ["C", 0.5, 0.3333, 0.1258], ["C", 0.6667, 0.6667, 0.1258], ["C", 0.8333, 0.0, 0.1258], ["C", 0.6667, 0.1667, 0.1258], ["C", 0.8333, 0.5, 0.1258], ["C", 0.0, 0.8333, 0.1258], ["C", 0.0, 0.3333, 0.1258], ["Si", 0.1667, 0.6667, 0.1678], ["Si", 0.3333, 0.0, 0.1678], ["Si", 0.1667, 0.1667, 0.1678], ["Si", 0.3333, 0.5, 0.1678], ["Si", 0.5, 0.8333, 0.1678], ["Si", 0.5, 0.3333, 0.1678], ["Si", 0.6667, 0.6667, 0.1678], ["Si", 0.8333, 0.0, 0.1678], ["Si", 0.6667, 0.1667, 0.1678], ["Si", 0.8333, 0.5, 0.1678], ["Si", 0.0, 0.8333, 0.1678], ["Si", 0.0, 0.3333, 0.1678], ["C", 1.0, 0.5, 0.1816], ["C", 0.1667, 0.8333, 0.1816], ["C", 0.0, 0.0, 0.1816], ["C", 0.1667, 0.3333, 0.1816], ["C", 0.3333, 0.6667, 0.1816], ["C", 0.3333, 0.1667, 0.1816], ["C", 0.5, 0.5, 0.1816], ["C", 0.6667, 0.8333, 0.1816], ["C", 0.5, 1.0, 0.1816], ["C", 0.6667, 0.3333, 0.1816], ["C", 0.8333, 0.6667, 0.1816], ["C", 0.8333, 0.1667, 0.1816], ["Si", 1.0, 0.5, 0.2237], ["Si", 0.1667, 0.8333, 0.2237], ["Si", 0.0, 0.0, 0.2237], ["Si", 0.1667, 0.3333, 0.2237], ["Si", 0.3333, 0.6667, 0.2237], ["Si", 0.3333, 0.1667, 0.2237], ["Si", 0.5, 0.5, 0.2237], ["Si", 0.6667, 0.8333, 0.2237], ["Si", 0.5, 1.0, 0.2237], ["Si", 0.6667, 0.3333, 0.2237], ["Si", 0.8333, 0.6667, 0.2237], ["Si", 0.8333, 0.1667, 0.2237], ["C", 0.1667, 0.6667, 0.2377], ["C", 0.3333, 0.0, 0.2377], ["C", 0.1667, 0.1667, 0.2377], ["C", 0.3333, 0.5, 0.2377], ["C", 0.5, 0.8333, 0.2377], ["C", 0.5, 0.3333, 0.2377], ["C", 0.6667, 0.6667, 0.2377], ["C", 0.8333, 0.0, 0.2377], ["C", 0.6667, 0.1667, 0.2377], ["C", 0.8333, 0.5, 0.2377], ["C", 0.0, 0.8333, 0.2377], ["C", 0.0, 0.3333, 0.2377], ["H", 0.1667, 0.6667, 0.2614], ["H", 0.3333, 0.0, 0.2614], ["H", 0.1667, 0.1667, 0.2614], ["H", 0.3333, 0.5, 0.2614], ["H", 0.5, 0.8333, 0.2614], ["H", 0.5, 0.3333, 0.2614], ["H", 0.6667, 0.6667, 0.2614], ["H", 0.8333, 0.0, 0.2614], ["H", 0.6667, 0.1667, 0.2614], ["H", 0.8333, 0.5, 0.2614], ["H", 0.0, 0.8333, 0.2614], ["H", 0.0, 0.3333, 0.2614], ["O", 0.3694, 0.9104, 0.7306], ["O", 0.8329, 0.1736, 0.9635], ["Sm", 0.0221, 0.217, 0.9299], ["Sm", 0.5543, 0.6141, 0.7422], ["Si", 0.2782, 0.9985, 0.7407], ["O", 0.0071, 0.952, 0.8525], ["O", 0.4116, 0.444, 0.7065], ["Sm", 0.1532, 0.6807, 0.8044], ["O", 0.6762, 0.8509, 0.6436], ["O", 0.6734, 0.3464, 0.9646], ["O", 0.2188, 0.9014, 0.8287], ["O", 0.1014, 0.2162, 0.8825], ["O", 0.4396, 0.3361, 0.8866], ["O", 0.1812, 0.6402, 0.6928], ["O", 0.3985, 0.1418, 0.7579], ["O", 0.3392, 0.1595, 0.6478], ["Sm", 0.1461, 0.1703, 0.683], ["O", 0.1861, 0.3499, 0.9631], ["O", 0.9769, 0.5238, 0.7716], ["O", 0.141, 0.8887, 0.7607], ["Sm", 0.2575, 0.8722, 0.9408], ["O", 0.988, 0.3914, 0.9084], ["O", 0.6366, 0.6531, 0.9101], ["Sm", 0.8438, 0.0275, 0.7453], ["O", 0.3574, 0.5829, 0.883], ["O", 0.1441, 0.4493, 0.8144], ["O", 0.2697, 0.978, 0.8995], ["Sm", 0.4836, 0.2969, 0.9335], ["O", 0.5012, 0.5658, 0.7936], ["O", 0.7224, 0.7416, 0.8358], ["Sm", 0.2698, 0.3657, 0.7914], ["Sm", 0.5513, 0.5644, 0.8683], ["O", 0.5791, 0.2374, 0.6993], ["Sm", 0.8254, 0.2943, 0.6821], ["Sm", 0.9793, 0.7305, 0.863], ["Sm", 0.4138, 0.0793, 0.8066], ["Sm", 0.902, 0.2868, 0.7979], ["O", 0.855, 0.0427, 0.8013], ["O", 0.3128, 0.128, 0.9632], ["O", 0.6819, 0.5059, 0.7568], ["O", 0.08, 0.2685, 0.7617], ["O", 0.3988, 0.8537, 0.7871], ["O", 0.8137, 0.1366, 0.6423], ["O", 0.3519, 0.6894, 0.6422], ["Sm", 0.4327, 0.6368, 0.9319], ["O", 0.8607, 0.4605, 0.7143], ["O", 0.1427, 0.6564, 0.8554], ["Sm", 0.2499, 0.1273, 0.8666], ["O", 0.4859, 0.5055, 0.6447], ["O", 0.9798, 0.7216, 0.9131], ["O", 0.8181, 0.0078, 0.9086], ["Sm", 0.6261, 0.8297, 0.8054], ["O", 0.6504, 0.8291, 0.962], ["Si", 0.0887, 0.6777, 0.6699], ["Sm", 0.0211, 0.94, 0.8025], ["O", 0.0194, 0.5281, 0.9663], ["O", 0.9544, 0.706, 0.8096], ["O", 0.1781, 0.3316, 0.6438], ["Sm", 0.8667, 0.4846, 0.9317], ["O", 0.002, 0.735, 0.6899], ["Sm", 0.6057, 0.4514, 0.6782], ["O", 0.8098, 0.2164, 0.7483], ["O", 0.0065, 0.5298, 0.6469], ["O", 0.7531, 0.514, 0.8569], ["Sm", 0.9101, 0.6747, 0.7395], ["O", 0.8781, 0.2568, 0.8477], ["O", 0.8134, 0.8055, 0.7673], ["O", 0.0127, 0.0131, 0.6445], ["O", 0.6565, 0.2477, 0.9108], ["O", 0.8314, 0.6576, 0.9649], ["Sm", 0.4115, 0.0354, 0.68], ["O", 0.5295, 0.993, 0.6415], ["O", 0.7991, 0.6359, 0.6437], ["O", 0.4306, 0.8494, 0.9151], ["Sm", 0.7206, 0.5539, 0.8063], ["O", 0.4817, 0.0058, 0.9658], ["Sm", 0.6865, 0.2814, 0.8617], ["Sm", 0.3732, 0.8663, 0.868], ["O", 0.9563, 0.0032, 0.7072], ["O", 0.4641, 0.1112, 0.8538], ["Sm", 0.1217, 0.4355, 0.8677], ["Sm", 0.0717, 0.4526, 0.735], ["Sm", 0.295, 0.5193, 0.6745], ["O", 0.316, 0.6944, 0.9658], ["O", 0.6693, 0.0205, 0.6903], ["Sm", 0.8516, 0.035, 0.8595], ["O", 0.7159, 0.6585, 0.7065], ["O", 0.4891, 0.4869, 0.9623], ["O", 0.9965, 0.0059, 0.9624], ["O", 0.0525, 0.3224, 0.6943], ["Si", 0.4137, 0.8125, 0.7526], ["Sm", 0.8397, 0.8178, 0.932], ["Sm", 0.6475, 0.0455, 0.931], ["O", 0.5822, 0.852, 0.7492], ["Si", 0.6707, 0.992, 0.6561], ["O", 0.3153, 0.6376, 0.7481], ["Sm", 0.8585, 0.8244, 0.6744], ["Sm", 0.652, 0.2915, 0.7478], ["O", 0.2583, 0.1775, 0.8144], ["O", 0.6682, 0.2897, 0.8028], ["O", 0.594, 0.9265, 0.8468], ["O", 0.1779, 0.8181, 0.6464], ["O", 0.2439, 0.045, 0.709], ["O", 0.6848, 0.3268, 0.6447]]}, "definitions": "The barrier for holes is the channel's valence edge less the insulator's, and that for electrons is the insulator's conduction edge less the channel's. By our own rule, the glass's valence edge passes over one filled level for every 20 anions, which in oxides usually puts it 0.2 to 0.7 eV under the highest, and with nitrogen can put it further. Its conduction edge passes over up to as many empty levels that are spread over fewer than ten atoms.", "notes_on_the_results": {"known_limit": "Against 12 measured cases on GaN and SiC, ten of this method's conduction edges were within about 0.8 eV, as often high as low. MgO's was about 3 eV too low, and that of an oxide of Al and Ti 1.5 eV too high. So a change in the barrier for electrons between insulators was no better than predicting none. Where our DFT code holds a lanthanide's 4f shell in the core, it uses pslibrary's PAW files with an added f projector. That projector was set by agreement with VASP, so a repeat in VASP isn't wholly independent. "}, "run_times": ["r²SCAN and HSE06 on the channel's crystal in our DFT code (8 atoms): 8 s on 16 vCPUs (Intel Xeon).", "melt, quench and vibrations of the glass with PET-MAD, 6 runs (97 atoms): 747 to 2,359 s each on 4 vCPUs (AMD EPYC, Intel Xeon).", "r²SCAN relaxation of the glass in our DFT code, 6 runs (97 atoms): 131 to 551 s each on 16 vCPUs (AMD EPYC, Intel Xeon).", "levels of the glass in our DFT code, once with HSE06 and twice with dielectric-dependent PBE0, 6 runs (97 atoms): 190 to 382 s each on 16 vCPUs (AMD EPYC).", "melt and quench of the insulator on the channel with PET-MAD, 10 runs (272 atoms): 1,001 to 2,821 s each on 16 vCPUs (AMD EPYC).", "r²SCAN relaxation of the stack in our DFT code, 10 runs (368 atoms): 219 to 696 s each on 16 vCPUs (AMD EPYC, Intel Xeon)."]}